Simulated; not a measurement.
{"formula": "Ba2GdRuO6", "space_group": "Fm-3m", "property": "band gap", "method": {"name": "HSE06, without phonons or spin–orbit coupling", "program": "dft", "known_error": "In our one test on a magnet of a 4d or 5d metal HSE06's gap was about 2 eV wider than the measured one, and in 44 magnetic insulators of 3d metals it missed by 0.7 eV on average."}, "notes": ["Whether the gap is direct is judged in the zone of the magnetic cell, which is twice as large as the crystal's primitive cell and folds its bands.", "HSE06 with spin–orbit coupling isn't set up here for magnets.", "The remaining notes are on the crystal's structure and ground state.", "r²SCAN can choose the wrong magnetic order, or give one to a crystal that really has none."], "caution": "The crystal's structure or ground state is in some doubt; see the notes after the results.", "values": {"band_gap_eV": 2.2, "gap_type": "indirect", "least_direct_gap_eV": 2.32, "band_gap_with_spin_orbit_eV": null}, "structure": {"cell": {"a": 8.412}, "sites": [["Ba", "8c", 0.25, 0.25, 0.25], ["Gd", "4a", 0, 0, 0], ["Ru", "4b", 0.5, 0.5, 0.5], ["O", "24e", 0.2676, 0, 0]], "relaxed_in": "r²SCAN", "starting_structure": "a guess, made by putting other elements into another crystal's structure, and relaxing or resizing it with learned potentials"}, "ground_state": {"method": "r²SCAN", "program": "dft", "energy_above_hull_meV_per_atom": 0, "band_gap_eV": 0.93, "magnetic_order": "antiferromagnetic"}, "notes_on_the_results": {"notes": ["The remaining notes are on the crystal's structure and ground state.", "The ground state leaves out spin–orbit coupling, which is strong on Ru, and can change or remove the moments, and with them the order and any gap."]}, "run_times": {"this_property": ["HSE06 single point with band energies (20 atoms, 32 k-points, bands at 1 k-point, spin-polarised): 24 s on 16 vCPUs (AMD EPYC)."]}}